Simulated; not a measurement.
{"formula": "Ti3SnO", "space_group": "Pm-3m", "property": "orbital make-up of the electronic states", "method": {"name": "r²SCAN, with Löwdin's projections of the states", "program": "our DFT code", "known_error": "In our tests on 61 crystals, our DFT code and VASP agreed within 0.05 eV on a centre and 1 point on a share nine times in ten, but another choice of orbitals often changes a share by 10 to 60% of itself, and typically moves a centre by 0.1 eV, or by 0.3 for an early metal's d and 0.7 for a metal's p."}, "notes": ["Our DFT code projects the states on free atoms' orbitals, made orthogonal by Löwdin's method, and our own script averages over energy, so counts and shares are approximate.", "A shell's centre is the mean energy of the middle 80% of its filled states, over all its element's atoms, and its marks are the means around their 10% and 90% points. Its count includes its share of the bonds, so a formally empty shell has one too.", "What a shell has below the lowest energy that is counted, as in the 2s bands of N, O and F, is left out, so its count can be short.", "Energies are from the Fermi level, and states are counted down to −12 eV, or −17 for Sn 5s. A shell may have gaps between its marks, so its centre is a mean and needn't be a level. Weight in a distant band can pull a mark far out, and the centre too.", "Densities of states are of both spins, and are converged to about 5%, except beside narrow peaks and in dips. Those at the Fermi level are averaged over about 0.1 eV, so beside a steep edge they take in its tail.", "The rest of the states lies in shells that aren't named, such as most elements' outer s, or in no orbital, as between the atoms. Most metals' empty p shells aren't projected on, so their neighbours' counts and shares take in part of that weight.", "These states are calculated without spin–orbit coupling, which would split Sn 5p.", "The remaining notes are on the crystal's structure and ground state.", "r²SCAN can give a metal moments that are too large, or that the real one lacks, and can choose the wrong order."], "caution": "The crystal's structure or ground state is in some doubt; see the notes after the results.", "structure": {"cell": {"a": 4.207}, "sites": [["Ti", "3c", 0, 0.5, 0.5], ["Sn", "1a", 0, 0, 0], ["O", "1b", 0.5, 0.5, 0.5]], "relaxed_in": "r²SCAN", "starting_structure": "a calculated one from the Open Quantum Materials Database"}, "values": {"filled_shells": {"Ti 3d": {"electrons_per_atom": 2.9, "centre_eV": -1.91, "lower_mark_eV": -6.6, "upper_mark_eV": -0.3}, "Sn 5s": {"electrons_per_atom": 1.4, "centre_eV": -8.67, "lower_mark_eV": -9.6, "upper_mark_eV": -6.7}, "Sn 5p": {"electrons_per_atom": 3.3, "centre_eV": -3.44, "lower_mark_eV": -5.1, "upper_mark_eV": -1.9}, "O 2p": {"electrons_per_atom": 4.9, "centre_eV": -7.57, "lower_mark_eV": -8.6, "upper_mark_eV": -6.5}}, "states_at_the_fermi_level_per_eV_per_atom": 0.74, "mean_states_per_eV_per_atom_in_ranges_from_the_fermi_level": {"−1.5 to 0 eV": 0.69, "−0.3 to 0 eV": 0.66, "0 to 0.3 eV": 0.82, "0 to 1.5 eV": 0.99}, "shares_at_the_fermi_level_percent": {"Ti 3d": 85, "Sn 5p": 4, "O 2p": 2, "the rest": 8}, "states_at_the_fermi_level_per_eV_per_atom_of_its_element": {"Ti 3d": 1.05, "Sn 5s": 0.013, "Sn 5p": 0.16, "O 2p": 0.088}}, "ground_state": {"method": "r²SCAN", "program": "our DFT code", "energy_above_hull_meV_per_atom": 92, "magnetic_order": "ferromagnetic"}, "notes_on_the_results": {"notes": ["Within 1.5 eV of the Fermi level the density of states, per eV and atom and averaged over about 0.1 eV, is highest (1.39) at +0.80 eV. Within 1.5 eV of the Fermi level it is lowest (0.30) at the lower end of that range.", "The remaining notes are on the crystal's structure and ground state.", "Another structure of this formula, one from OQMD in space group Cmcm, lies 33 meV per atom below the crystal."]}, "run_times": {"this_property": ["Our DFT code, r²SCAN single point with density of states (5 atoms, 9×9×9 k-mesh, 16×16×16 k-mesh for the density of states, spin-polarised): 30 s on 4 vCPUs (AMD EPYC)."]}}